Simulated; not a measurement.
{"material": "amorphous Si₁O₁.₂₂N₀.₅₂ on Si", "family": "amorphous insulators on silicon, germanium and other cubic channels", "design": {"channel": "Si", "host": "Si", "guest": "Si", "share": 0.2, "nitrogen": 0.3}, "what": "one periodic stack of amorphous Si₁O₁.₂₂N₀.₅₂ and Si(001), with two interfaces", "formula": "N30O71Si138", "method": "A stack is periodic, with two abrupt interfaces on Si(001), and has no native oxide, interlayer, hydrogen or fixed charge. The insulator has just enough extra anions to take the electrons of the faces' cut bonds. The insulator was melted and quenched between the faces by the learned potential PET-MAD, with every mass set to 25 u, under restraints that keep the channel whole, its back bonds free of anions, the anions apart and the film unpolarised. Then r²SCAN relaxed it for up to about eight steps at one k-point, with the channel's inner planes held, and lined up the two sides by the potentials at their atoms. The insulator's edges are medians over 6 cells of the glass alone, which PET-MAD quenched and r²SCAN relaxed. They are from PBE0 with 1/ε∞ of exact exchange, in one snapshot of PET-MAD's zero-point and 300 K vibrations. The channel's edges are HSE06's at r²SCAN's lattice, with the valence edge raised as spin–orbit coupling raises r²SCAN's. The code is our DFT code, but for the channel's lattice and spin–orbit shift and the glass's ε∞, which are VASP's.", "check_against_measurements": {"summary": "This method failed its check, against internal photoemission from one group on 12 channels and photoemission from seven groups on silicon. Between channels, a change in the insulator's conduction edge over the channel's valence edge was 0.68 eV off (root mean square), where 0.5 was allowed and predicting no change gives 0.70. A change of insulator was 0.69 eV off for electrons, against 0.64, and 0.87 for holes, against 0.92. Without silica, both were about twice as far off as predicting no change. Against internal photoemission, the conduction edges of insulators other than silica lay 0.5 eV too low on silicon, on average, and 0.5 eV too high on germanium. Barriers for holes were 0.7 eV too high on average, and Al₂O₃'s and HfO₂'s on silicon 0.9 to 2.3 eV too high. Nine of the alloy channels weren't compared, SiGe among them. The channel's gap, which the barrier for electrons subtracts, is unchecked, as are the density, the permittivity and the bonds.", "properties": {}}, "caveats": ["The potential feels no long-range field, and it sets where the ions near the interface end up, and so the interface's dipole. Melting eight pairs again in r²SCAN moved their mean barriers by up to 0.7 eV, and the standard errors leave that out.", "A stack has a gap if r²SCAN gives it over 0.3 eV at its one k-point. The others are averaged in, and the mean is unsound if they are the majority.", "By our own rule, a cell is partly crystallised if its cations' strongest Bragg peak is over half a perfect crystal's. Glassy ones have 0.15 to 0.4 of it, and some lie between.", "The hybrid's gaps of these glasses can miss those of real films by about 2 eV either way. Silica's is 9.9 eV against a measured 8.9 (Afanas'ev and Stesmans, 2000)."], "against_photoemission": "This very pair wasn't compared. In the check's SiO₂ on Si, the insulator's conduction edge over the channel's valence edge is 0.11 eV below the median of 3 series of measurements (whose values span 0.2 eV), and the barrier for holes is 1.13 eV above the median of 5 series of measurements (whose values span 0.5 eV). Nitrogen moves the valence edge, and this design may miss by another amount.", "this_stack": {"electron_barrier_ev": 1.961, "hole_barrier_ev": 3.498, "r2scan_gap_at_one_k_point_ev": 1.259}, "mean_of_all_stacks": {"electron_barrier_ev": 2.329, "hole_barrier_ev": 3.129, "percent_with_a_gap": 60.0}, "partly_crystallised": false, "strongest_bragg_peak_of_the_cations": 0.238, "mean_atom_of_the_channel_faces": {"bonds_to_insulator_anions": 2.0, "bonds_to_insulator_cations": 0.062, "bonds_along_the_face": 0.0, "share_with_under_four_bonds": 0.0}, "largest_force_left_ev_angstrom": 0.101, "quench_ps": 13.8, "structure_from_learned_potential": {"lattice_angstrom": [[10.88, 0.0, 0.0], [0.0, 10.88, 0.0], [0.0, 0.0, 32.249]], "sites_fractional": [["Si", 0.0232, 0.0392, 0.4239], ["Si", 0.2272, 0.2537, 0.4271], ["Si", 0.0102, 0.527, 0.4297], ["Si", 0.2205, 0.7335, 0.4242], ["Si", 0.5305, 0.0257, 0.4191], ["Si", 0.7246, 0.2409, 0.4261], ["Si", 0.5129, 0.539, 0.4187], ["Si", 0.7231, 0.7354, 0.4142], ["Si", 0.1172, 0.3856, 0.3834], ["Si", 0.3732, 0.137, 0.3847], ["Si", 0.1189, 0.8819, 0.3832], ["Si", 0.3651, 0.6361, 0.3786], ["Si", 0.6196, 0.3808, 0.3823], ["Si", 0.8735, 0.1376, 0.3826], ["Si", 0.6234, 0.8824, 0.3745], ["Si", 0.8734, 0.6214, 0.3803], ["Si", 1.0, 0.2563, 0.3389], ["Si", 0.2523, 0.003, 0.3405], ["Si", 0.9984, 0.7523, 0.3391], ["Si", 0.2477, 0.4998, 0.3384], ["Si", 0.4983, 0.2532, 0.339], ["Si", 0.7576, 0.0062, 0.3373], ["Si", 0.4957, 0.7536, 0.3359], ["Si", 0.7506, 0.496, 0.3381], ["Si", 0.125, 0.125, 0.2952], ["Si", 0.375, 0.375, 0.2952], ["Si", 0.125, 0.625, 0.2952], ["Si", 0.375, 0.875, 0.2952], ["Si", 0.625, 0.125, 0.2952], ["Si", 0.875, 0.375, 0.2952], ["Si", 0.625, 0.625, 0.2952], ["Si", 0.875, 0.875, 0.2952], ["Si", 0.0, 0.0, 0.253], ["Si", 0.25, 0.25, 0.253], ["Si", 0.0, 0.5, 0.253], ["Si", 0.25, 0.75, 0.253], ["Si", 0.5, 0.0, 0.253], ["Si", 0.75, 0.25, 0.253], ["Si", 0.5, 0.5, 0.253], ["Si", 0.75, 0.75, 0.253], ["Si", 0.125, 0.375, 0.2109], ["Si", 0.375, 0.125, 0.2109], ["Si", 0.125, 0.875, 0.2109], ["Si", 0.375, 0.625, 0.2109], ["Si", 0.625, 0.375, 0.2109], ["Si", 0.875, 0.125, 0.2109], ["Si", 0.625, 0.875, 0.2109], ["Si", 0.875, 0.625, 0.2109], ["Si", 0.0, 0.25, 0.1687], ["Si", 0.25, 0.0, 0.1687], ["Si", 0.0, 0.75, 0.1687], ["Si", 0.25, 0.5, 0.1687], ["Si", 0.5, 0.25, 0.1687], ["Si", 0.75, 0.0, 0.1687], ["Si", 0.5, 0.75, 0.1687], ["Si", 0.75, 0.5, 0.1687], ["Si", 0.125, 0.125, 0.1265], ["Si", 0.375, 0.375, 0.1265], ["Si", 0.125, 0.625, 0.1265], ["Si", 0.375, 0.875, 0.1265], ["Si", 0.625, 0.125, 0.1265], ["Si", 0.875, 0.375, 0.1265], ["Si", 0.625, 0.625, 0.1265], ["Si", 0.875, 0.875, 0.1265], ["Si", 0.0104, 0.9869, 0.0869], ["Si", 0.2553, 0.2506, 0.0823], ["Si", 0.9961, 0.5004, 0.0811], ["Si", 0.2588, 0.7408, 0.0841], ["Si", 0.4989, 0.9987, 0.0842], ["Si", 0.7549, 0.2498, 0.0863], ["Si", 0.4943, 0.5017, 0.0851], ["Si", 0.7533, 0.7532, 0.0807], ["Si", 0.1173, 0.3617, 0.0397], ["Si", 0.3943, 0.1331, 0.0398], ["Si", 0.1461, 0.8744, 0.0436], ["Si", 0.3691, 0.6112, 0.0372], ["Si", 0.6307, 0.384, 0.0479], ["Si", 0.8824, 0.1125, 0.05], ["Si", 0.6193, 0.8802, 0.0393], ["Si", 0.881, 0.6339, 0.0342], ["Si", 0.0254, 0.1893, 0.0023], ["Si", 0.2586, 0.0143, 0.0009], ["Si", 0.0436, 0.7504, 0.9949], ["Si", 0.2073, 0.5064, 0.9951], ["Si", 0.5418, 0.2502, 0.0005], ["Si", 0.7338, 0.0385, 0.0045], ["Si", 0.5195, 0.7219, 0.9991], ["Si", 0.7253, 0.5125, 0.9991], ["O", 0.618, 0.3095, 0.6798], ["O", 0.1915, 0.8183, 0.706], ["Si", 0.4725, 0.2732, 0.8605], ["O", 0.8181, 0.9696, 0.9702], ["Si", 0.2476, 0.9596, 0.7004], ["O", 0.4372, 0.8325, 0.5285], ["O", 0.2675, 0.337, 0.4684], ["Si", 0.2319, 0.0538, 0.5455], ["O", 0.4155, 0.6775, 0.586], ["N", 0.9984, 0.7723, 0.7623], ["O", 0.3917, 0.5678, 0.8407], ["O", 0.2826, 0.5444, 0.5211], ["Si", 0.9071, 0.2894, 0.7505], ["O", 0.6469, 0.7571, 0.558], ["N", 0.5252, 0.9201, 0.6053], ["O", 0.1964, 0.2522, 0.7366], ["O", 0.1791, 0.6517, 0.8094], ["O", 0.4399, 0.5041, 0.4608], ["Si", 0.7931, 0.775, 0.571], ["N", 0.625, 0.6356, 0.869], ["Si", 0.8846, 0.8852, 0.8484], ["O", 0.275, 0.0154, 0.7465], ["O", 0.6326, 0.8914, 0.6834], ["N", 0.709, 0.157, 0.5958], ["N", 0.1709, 0.1577, 0.8122], ["O", 0.7327, 0.105, 0.6914], ["Si", 0.7577, 0.3061, 0.5893], ["Si", 0.3724, 0.3906, 0.9319], ["N", 0.7873, 0.9373, 0.7523], ["Si", 0.5108, 0.7994, 0.5704], ["N", 0.0275, 0.8479, 0.9495], ["Si", 0.1373, 0.4739, 0.6385], ["N", 0.5292, 0.4924, 0.6316], ["N", 0.7692, 0.414, 0.6266], ["O", 0.0148, 0.469, 0.6101], ["N", 0.851, 0.6492, 0.5893], ["O", 0.2497, 0.4119, 0.8008], ["Si", 0.1395, 0.9691, 0.9386], ["O", 0.2576, 0.9529, 0.5808], ["Si", 0.7797, 0.2719, 0.9569], ["Si", 0.1328, 0.1538, 0.8628], ["O", 0.531, 0.1511, 0.8817], ["N", 0.9605, 0.0005, 0.4727], ["O", 0.4842, 0.9436, 0.4585], ["Si", 0.3569, 0.435, 0.4948], ["N", 0.8264, 0.4234, 0.7584], ["Si", 0.119, 0.4162, 0.9076], ["O", 0.8086, 0.2406, 0.9076], ["N", 0.296, 0.9406, 0.9527], ["Si", 0.1731, 0.8383, 0.5961], ["O", 0.1903, 0.9006, 0.8115], ["O", 0.8597, 0.08, 0.5423], ["O", 0.381, 0.9245, 0.6811], ["Si", 0.511, 0.9429, 0.6585], ["Si", 0.227, 0.7013, 0.6759], ["O", 0.1777, 0.7282, 0.5609], ["Si", 0.5365, 0.0259, 0.8535], ["O", 0.1305, 0.1397, 0.4385], ["O", 0.1177, 0.6313, 0.4409], ["O", 0.2881, 0.798, 0.4645], ["Si", 0.5549, 0.2085, 0.781], ["Si", 0.269, 0.9307, 0.8555], ["O", 0.4721, 0.7651, 0.9525], ["N", 0.6267, 0.0816, 0.8096], ["O", 0.869, 0.5821, 0.8232], ["Si", 0.5983, 0.1711, 0.6906], ["O", 0.9489, 0.4704, 0.4736], ["N", 0.1635, 0.0183, 0.8853], ["O", 0.8873, 0.9525, 0.8933], ["O", 0.6591, 0.5864, 0.786], ["N", 0.5506, 0.9017, 0.8901], ["O", 0.4442, 0.5153, 0.9178], ["Si", 0.7723, 0.0504, 0.7887], ["N", 0.9124, 0.925, 0.6884], ["Si", 0.6789, 0.4695, 0.7535], ["Si", 0.9002, 0.4447, 0.8048], ["O", 0.8798, 0.0108, 0.8215], ["Si", 0.8731, 0.5041, 0.5952], ["Si", 0.9432, 0.8991, 0.7418], ["Si", 0.8743, 0.8757, 0.4843], ["Si", 0.7299, 0.6461, 0.8264], ["Si", 0.1667, 0.0278, 0.7802], ["O", 0.7714, 0.3038, 0.4701], ["O", 0.4912, 0.1358, 0.5637], ["N", 0.2252, 0.4242, 0.9477], ["Si", 0.6638, 0.7831, 0.8866], ["O", 0.602, 0.3482, 0.7701], ["O", 0.9349, 0.0917, 0.6241], ["N", 0.2654, 0.5188, 0.6085], ["N", 0.6717, 0.1706, 0.9806], ["O", 0.1292, 0.5871, 0.6735], ["O", 0.44, 0.237, 0.8126], ["O", 0.037, 0.0147, 0.7575], ["Si", 0.9763, 0.1033, 0.5126], ["O", 0.3901, 0.0021, 0.8391], ["O", 0.1534, 0.3363, 0.6606], ["O", 0.6604, 0.5172, 0.7059], ["O", 0.172, 0.5031, 0.8712], ["N", 0.4503, 0.3631, 0.5277], ["O", 0.9852, 0.2462, 0.5006], ["N", 0.1405, 0.0655, 0.6767], ["Si", 0.883, 0.3569, 0.4995], ["Si", 0.4104, 0.8645, 0.9225], ["O", 0.8583, 0.3622, 0.8445], ["Si", 0.7589, 0.9606, 0.7008], ["N", 0.018, 0.3512, 0.7849], ["O", 0.4522, 0.3143, 0.9649], ["O", 0.5294, 0.1498, 0.7352], ["Si", 0.6416, 0.4456, 0.6609], ["O", 0.7633, 0.7787, 0.9261], ["O", 0.3638, 0.6367, 0.6765], ["Si", 0.0791, 0.7609, 0.8037], ["Si", 0.8305, 0.0515, 0.5905], ["O", 0.9736, 0.2463, 0.7075], ["N", 0.7998, 0.811, 0.4493], ["O", 0.8204, 0.1808, 0.7692], ["N", 0.1275, 0.0861, 0.9763], ["Si", 0.5659, 0.0806, 0.6025], ["O", 0.2443, 0.7752, 0.6331], ["O", 0.6185, 0.6384, 0.4319], ["O", 0.0497, 0.8915, 0.6168], ["O", 0.3518, 0.3064, 0.8892], ["O", 0.3142, 0.8189, 0.8847], ["O", 0.0087, 0.8006, 0.8465], ["O", 0.2668, 0.1951, 0.5578], ["O", 0.557, 0.3956, 0.8601], ["N", 0.0701, 0.2713, 0.8866], ["O", 0.7908, 0.91, 0.5976], ["O", 0.6291, 0.1278, 0.4376], ["N", 0.5189, 0.1005, 0.6522], ["Si", 0.0101, 0.9914, 0.653], ["Si", 0.9143, 0.3278, 0.889], ["N", 0.7389, 0.416, 0.9605], ["O", 0.9235, 0.2453, 0.9714], ["N", 0.7547, 0.7995, 0.8417], ["Si", 0.8735, 0.8792, 0.9363], ["Si", 0.2754, 0.6132, 0.5655], ["Si", 0.4045, 0.5685, 0.6324], ["Si", 0.2504, 0.5348, 0.8301], ["Si", 0.1634, 0.3017, 0.7835], ["Si", 0.4033, 0.244, 0.55], ["O", 0.0879, 0.0572, 0.5403], ["O", 0.1267, 0.6287, 0.9817], ["O", 0.9732, 0.448, 0.9146], ["O", 0.6247, 0.6219, 0.989], ["Si", 0.5071, 0.5337, 0.8719], ["N", 0.8376, 0.3827, 0.5518], ["O", 0.8749, 0.8288, 0.5307], ["Si", 0.1179, 0.2256, 0.6935], ["Si", 0.3774, 0.8942, 0.4881], ["O", 0.3017, 0.0156, 0.5033]]}, "structure_after_r2scan": {"lattice_angstrom": [[10.88, 0.0, 0.0], [0.0, 10.88, 0.0], [0.0, 0.0, 32.249]], "sites_fractional": [["Si", 0.0261, 0.0344, 0.4228], ["Si", 0.2284, 0.2487, 0.425], ["Si", 0.0106, 0.5243, 0.4281], ["Si", 0.22, 0.7297, 0.423], ["Si", 0.5289, 0.0249, 0.4185], ["Si", 0.7231, 0.2388, 0.425], ["Si", 0.5134, 0.5359, 0.4175], ["Si", 0.7218, 0.7344, 0.4149], ["Si", 0.1173, 0.3831, 0.3829], ["Si", 0.3737, 0.135, 0.3835], ["Si", 0.1196, 0.8785, 0.3822], ["Si", 0.3654, 0.6337, 0.378], ["Si", 0.62, 0.3793, 0.3814], ["Si", 0.874, 0.1346, 0.383], ["Si", 0.6229, 0.8813, 0.3749], ["Si", 0.8722, 0.622, 0.3806], ["Si", 0.9989, 0.2544, 0.3385], ["Si", 0.2521, 0.0015, 0.3397], ["Si", 0.9976, 0.7503, 0.3385], ["Si", 0.2472, 0.4988, 0.3378], ["Si", 0.4988, 0.2523, 0.3382], ["Si", 0.7565, 0.0049, 0.3372], ["Si", 0.4957, 0.7534, 0.3358], ["Si", 0.751, 0.4962, 0.3378], ["Si", 0.125, 0.125, 0.2952], ["Si", 0.375, 0.375, 0.2952], ["Si", 0.125, 0.625, 0.2952], ["Si", 0.375, 0.875, 0.2952], ["Si", 0.625, 0.125, 0.2952], ["Si", 0.875, 0.375, 0.2952], ["Si", 0.625, 0.625, 0.2952], ["Si", 0.875, 0.875, 0.2952], ["Si", 0.0, 0.0, 0.253], ["Si", 0.25, 0.25, 0.253], ["Si", 0.0, 0.5, 0.253], ["Si", 0.25, 0.75, 0.253], ["Si", 0.5, 0.0, 0.253], ["Si", 0.75, 0.25, 0.253], ["Si", 0.5, 0.5, 0.253], ["Si", 0.75, 0.75, 0.253], ["Si", 0.125, 0.375, 0.2109], ["Si", 0.375, 0.125, 0.2109], ["Si", 0.125, 0.875, 0.2109], ["Si", 0.375, 0.625, 0.2109], ["Si", 0.625, 0.375, 0.2109], ["Si", 0.875, 0.125, 0.2109], ["Si", 0.625, 0.875, 0.2109], ["Si", 0.875, 0.625, 0.2109], ["Si", 0.0, 0.25, 0.1687], ["Si", 0.25, 0.0, 0.1687], ["Si", 0.0, 0.75, 0.1687], ["Si", 0.25, 0.5, 0.1687], ["Si", 0.5, 0.25, 0.1687], ["Si", 0.75, 0.0, 0.1687], ["Si", 0.5, 0.75, 0.1687], ["Si", 0.75, 0.5, 0.1687], ["Si", 0.125, 0.125, 0.1265], ["Si", 0.375, 0.375, 0.1265], ["Si", 0.125, 0.625, 0.1265], ["Si", 0.375, 0.875, 0.1265], ["Si", 0.625, 0.125, 0.1265], ["Si", 0.875, 0.375, 0.1265], ["Si", 0.625, 0.625, 0.1265], ["Si", 0.875, 0.875, 0.1265], ["Si", 0.0106, 0.9863, 0.0867], ["Si", 0.2558, 0.2498, 0.0821], ["Si", 0.9974, 0.4989, 0.0808], ["Si", 0.2596, 0.7391, 0.0838], ["Si", 0.4999, 0.9974, 0.0841], ["Si", 0.7554, 0.2486, 0.0861], ["Si", 0.4956, 0.4997, 0.0849], ["Si", 0.7537, 0.7523, 0.0807], ["Si", 0.1177, 0.3588, 0.0388], ["Si", 0.3954, 0.1321, 0.0394], ["Si", 0.1463, 0.8722, 0.0433], ["Si", 0.3701, 0.6083, 0.0364], ["Si", 0.6321, 0.3828, 0.0474], ["Si", 0.8817, 0.1101, 0.0493], ["Si", 0.6188, 0.8782, 0.0387], ["Si", 0.8811, 0.6329, 0.0341], ["Si", 0.0243, 0.1862, 0.0017], ["Si", 0.26, 0.0105, 0.0008], ["Si", 0.0441, 0.747, 0.9948], ["Si", 0.208, 0.5042, 0.9942], ["Si", 0.5427, 0.249, 0.0], ["Si", 0.7343, 0.0344, 0.0037], ["Si", 0.5209, 0.7182, 0.9985], ["Si", 0.728, 0.5111, 0.9992], ["O", 0.6219, 0.3007, 0.6776], ["O", 0.1957, 0.8061, 0.7043], ["Si", 0.4725, 0.2662, 0.8586], ["O", 0.8147, 0.9659, 0.9681], ["Si", 0.2482, 0.949, 0.6988], ["O", 0.4374, 0.823, 0.5266], ["O", 0.2696, 0.3268, 0.4673], ["Si", 0.2319, 0.0475, 0.5459], ["O", 0.4188, 0.6663, 0.5839], ["N", 0.0005, 0.7663, 0.7607], ["O", 0.3925, 0.5585, 0.8379], ["O", 0.2866, 0.5311, 0.52], ["Si", 0.906, 0.2797, 0.7484], ["O", 0.6501, 0.7497, 0.5555], ["N", 0.5254, 0.9095, 0.6033], ["O", 0.1955, 0.2426, 0.7346], ["O", 0.1802, 0.6446, 0.8077], ["O", 0.4403, 0.497, 0.4592], ["Si", 0.796, 0.768, 0.5695], ["N", 0.6243, 0.6287, 0.8663], ["Si", 0.8846, 0.8777, 0.847], ["O", 0.2745, 0.0041, 0.7451], ["O", 0.6321, 0.8834, 0.6816], ["N", 0.7135, 0.1497, 0.5949], ["N", 0.17, 0.1501, 0.8105], ["O", 0.7334, 0.0956, 0.6894], ["Si", 0.7614, 0.2994, 0.5876], ["Si", 0.3731, 0.3854, 0.9304], ["N", 0.7878, 0.9289, 0.7504], ["Si", 0.513, 0.7896, 0.5679], ["N", 0.0251, 0.8442, 0.9495], ["Si", 0.1409, 0.463, 0.6367], ["N", 0.534, 0.4827, 0.6289], ["N", 0.7737, 0.4067, 0.6251], ["O", 0.0183, 0.4625, 0.6084], ["N", 0.853, 0.6435, 0.5894], ["O", 0.2483, 0.4043, 0.7979], ["Si", 0.1384, 0.9647, 0.9385], ["O", 0.253, 0.9408, 0.5794], ["Si", 0.7811, 0.2698, 0.9564], ["Si", 0.1314, 0.1477, 0.8615], ["O", 0.5314, 0.1443, 0.8796], ["N", 0.9702, 0.99, 0.4723], ["O", 0.482, 0.9436, 0.4582], ["Si", 0.3611, 0.4234, 0.4928], ["N", 0.8248, 0.413, 0.7565], ["Si", 0.12, 0.411, 0.9062], ["O", 0.8056, 0.2396, 0.9065], ["N", 0.2959, 0.9354, 0.9521], ["Si", 0.1722, 0.8244, 0.5945], ["O", 0.1898, 0.8939, 0.8106], ["O", 0.8604, 0.0718, 0.54], ["O", 0.3822, 0.9175, 0.6794], ["Si", 0.5112, 0.9348, 0.6562], ["Si", 0.232, 0.6902, 0.6741], ["O", 0.1783, 0.7139, 0.5597], ["Si", 0.5352, 0.0182, 0.8519], ["O", 0.1339, 0.1343, 0.4374], ["O", 0.1173, 0.6285, 0.4404], ["O", 0.2864, 0.7934, 0.4637], ["Si", 0.5543, 0.2003, 0.7787], ["Si", 0.2679, 0.9249, 0.8549], ["O", 0.4738, 0.7599, 0.9513], ["N", 0.6252, 0.0729, 0.8073], ["O", 0.8691, 0.5747, 0.82], ["Si", 0.5997, 0.1624, 0.6879], ["O", 0.9502, 0.4666, 0.4721], ["N", 0.1626, 0.0126, 0.8845], ["O", 0.8876, 0.9452, 0.8917], ["O", 0.6595, 0.5782, 0.7839], ["N", 0.5495, 0.8937, 0.8879], ["O", 0.4449, 0.5093, 0.9155], ["Si", 0.7713, 0.0412, 0.7869], ["N", 0.9129, 0.9167, 0.6867], ["Si", 0.6784, 0.4613, 0.7514], ["Si", 0.8995, 0.4355, 0.8027], ["O", 0.8787, 0.0029, 0.8198], ["Si", 0.8759, 0.4979, 0.5937], ["Si", 0.9436, 0.8918, 0.7402], ["Si", 0.8797, 0.868, 0.4843], ["Si", 0.7303, 0.6386, 0.8243], ["Si", 0.1666, 0.0196, 0.7788], ["O", 0.7676, 0.3039, 0.469], ["O", 0.5046, 0.1194, 0.5584], ["N", 0.2264, 0.4212, 0.9462], ["Si", 0.6634, 0.7759, 0.8847], ["O", 0.5993, 0.3409, 0.7675], ["O", 0.9393, 0.0809, 0.6215], ["N", 0.2696, 0.5081, 0.6071], ["N", 0.6723, 0.1682, 0.9805], ["O", 0.136, 0.5742, 0.6724], ["O", 0.4401, 0.2295, 0.8106], ["O", 0.0368, 0.0079, 0.7559], ["Si", 0.9782, 0.0977, 0.5108], ["O", 0.388, 0.9962, 0.8378], ["O", 0.1537, 0.3246, 0.6585], ["O", 0.6607, 0.5094, 0.7039], ["O", 0.1728, 0.4946, 0.8689], ["N", 0.4565, 0.3494, 0.5245], ["O", 0.9806, 0.2392, 0.4968], ["N", 0.1402, 0.0538, 0.6751], ["Si", 0.8826, 0.3533, 0.4972], ["Si", 0.409, 0.8585, 0.9217], ["O", 0.8602, 0.357, 0.8432], ["Si", 0.7592, 0.9513, 0.6989], ["N", 0.0168, 0.3422, 0.7823], ["O", 0.4546, 0.3107, 0.9634], ["O", 0.5296, 0.1426, 0.7326], ["Si", 0.6455, 0.4367, 0.6589], ["O", 0.7623, 0.7728, 0.9242], ["O", 0.3701, 0.6283, 0.6741], ["Si", 0.0798, 0.7533, 0.8024], ["Si", 0.8329, 0.0438, 0.5883], ["O", 0.9729, 0.236, 0.7054], ["N", 0.7921, 0.8072, 0.4523], ["O", 0.8182, 0.1721, 0.7671], ["N", 0.1286, 0.0827, 0.9762], ["Si", 0.5712, 0.0691, 0.5997], ["O", 0.2467, 0.7644, 0.6313], ["O", 0.6171, 0.6359, 0.4316], ["O", 0.0485, 0.8757, 0.6156], ["O", 0.3526, 0.2998, 0.8876], ["O", 0.3132, 0.8126, 0.8838], ["O", 0.0087, 0.7928, 0.8449], ["O", 0.2811, 0.182, 0.5609], ["O", 0.5579, 0.3879, 0.858], ["N", 0.0695, 0.2666, 0.8848], ["O", 0.7899, 0.9035, 0.5959], ["O", 0.6273, 0.1267, 0.4373], ["N", 0.5215, 0.092, 0.649], ["Si", 0.0108, 0.9796, 0.6508], ["Si", 0.914, 0.3243, 0.8882], ["N", 0.7455, 0.4148, 0.9606], ["O", 0.9261, 0.2374, 0.9684], ["N", 0.7553, 0.7912, 0.8398], ["Si", 0.8719, 0.8736, 0.9351], ["Si", 0.278, 0.6008, 0.5637], ["Si", 0.4091, 0.5588, 0.6301], ["Si", 0.2507, 0.5263, 0.8279], ["Si", 0.1621, 0.293, 0.7814], ["Si", 0.4137, 0.228, 0.5464], ["O", 0.0889, 0.0666, 0.5414], ["O", 0.127, 0.6261, 0.9806], ["O", 0.9747, 0.4447, 0.913], ["O", 0.6274, 0.6201, 0.9878], ["Si", 0.5071, 0.5259, 0.8697], ["N", 0.8411, 0.3776, 0.5503], ["O", 0.8841, 0.8199, 0.5308], ["Si", 0.1174, 0.2146, 0.6915], ["Si", 0.376, 0.8892, 0.4869], ["O", 0.2985, 0.0087, 0.5033]]}, "definitions": "The barrier for holes is the channel's valence edge less the insulator's, and that for electrons is the insulator's conduction edge less the channel's. By our own rule, the glass's valence edge passes over one filled level for every 20 anions, which in oxides usually puts it 0.2 to 0.7 eV under the highest, and with nitrogen can put it further. Its conduction edge passes over up to as many empty levels that are spread over fewer than ten atoms.", "run_times": ["r²SCAN and HSE06 on the channel's crystal in our DFT code (8 atoms): 26 s on 16 vCPUs (Intel Xeon).", "melt, quench and vibrations of the glass with PET-MAD, 6 runs (118 atoms): 2,823 to 2,901 s each on 4 vCPUs (AMD EPYC).", "r²SCAN relaxation of the glass in our DFT code, 6 runs (118 atoms): 81 to 374 s each on 16 vCPUs (AMD EPYC, Intel Xeon).", "levels of the glass in our DFT code, once with HSE06 and twice with dielectric-dependent PBE0, 6 runs (118 atoms): 159 to 203 s each on 16 vCPUs (AMD EPYC).", "melt and quench of the insulator on the channel with PET-MAD, 10 runs (239 atoms): 878 to 1,660 s each on 16 vCPUs (AMD EPYC).", "r²SCAN relaxation of the stack in our DFT code, 10 runs (239 atoms): 88 to 274 s each on 16 vCPUs (AMD EPYC, Intel Xeon)."]}